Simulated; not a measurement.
{"formula": "Ba2Pd3CuGa4", "space_group": "P-4m2", "property": "optical response and colour of a metal", "method": {"name": "r²SCAN", "program": "dft", "known_error": "In our tests on 21 metals, its reflectance near 633 nm missed the measured one by 4 percentage points in the median, but by 19 to 28 in copper, TiN and AuAl₂, and in an earlier test by 38 in VN."}, "notes": ["The spectrum is that of independent particles, without local fields or spin–orbit coupling. The free electrons' damping isn't calculated, but taken as 0.1 eV. The transitions between bands are smeared by 0.1 eV, and their lifetimes, which would smooth peaks and dips, are left out.", "A reflectance is a flat surface's at normal incidence, and the colour is that of its mirror reflection in daylight. They and ε are means over polarisations. The film is free-standing and has that mean ε, and the sunlight is AM1.5G. The sphere is far smaller than the wavelength, and a value for a range is a mean over photon energy. The dip is the lowest clear local minimum from 390 to 750 nm, and its place is only rough.", "The lowest plasmon is taken as the first energy at which ε₁ rises through zero with an ε₂ under 2, or under 5 if that zero is sharp. The strongest peak of energy loss can lie far higher. Over 8 eV ε₁ often grazes zero, so the plasmon can be many eV wide, and another zero could have counted. Its energy hasn't been tested against measurement."], "structure": {"cell": {"a": 4.501, "c": 10.424}, "sites": [["Ba", "2g", 0, 0.5, 0.2456], ["Pd", "1a", 0, 0, 0], ["Pd", "2g", 0, 0.5, 0.6259], ["Cu", "1b", 0.5, 0.5, 0], ["Ga", "1c", 0.5, 0.5, 0.5], ["Ga", "1d", 0, 0, 0.5], ["Ga", "2g", 0, 0.5, 0.8886]], "relaxed_in": "r²SCAN", "starting_structure": "a calculated one from the Alexandria database"}, "values": {"unscreened_plasma_energy_of_free_electrons_eV": 4.54, "least_unscreened_plasma_energy_over_polarisations_eV": 3.26, "polarisation_of_plasmon_and_onset": "across c", "lowest_plasmon_eV": 11.22, "interband_onset_eV": null, "reflectance_percent": {"450 nm": 55, "550 nm": 71, "633 nm": 67, "650 nm": 67}, "permittivity_at_633_nm": {"ε1": -11, "ε2": 15}, "dip_in_reflectance": {"wavelength_nm": 630, "reflectance_percent": 67}, "interband_ε2": {"0.5 eV": 79, "0.75 eV": 50, "1 eV": 33, "1.25 eV": 27, "1.5 eV": 26, "2 eV": 15, "3 eV": 5.6, "5 eV": 4.9}, "plasmonic_quality_−ε1/ε2_at_633_nm": 0.73, "colour_CIELAB": {"L*": 87, "a*": -7, "b*": 13, "C*": 15}, "sunlight_absorbed_by_an_opaque_piece_percent": 32, "daylight_through_a_10_nm_film_percent": 34, "width_of_hyperbolic_range_eV": 0.0, "absorption_of_a_small_sphere_in_water_um2_per_um3": {"400 to 700 nm": 31, "700 to 1350 nm": 4.5}, "mean_interband_ε2_from_800_to_2500_nm": 39}, "ground_state": {"method": "r²SCAN", "program": "dft", "energy_above_hull_meV_per_atom": 59, "magnetic_order": "none"}, "notes_on_the_results": {"notes": ["The free electrons' plasma energy is 4.54 eV (5.1 across c and 3.3 along c). The plasmon is given for light polarised across c, where the crystal conducts best. That polarisation's ε₁ first rises through zero at 6.35 eV, but with an ε₂ of 3.6 that is too damped to count as a plasmon. With such a loss a zero counts only if its width is under a fifth of its energy, and this one's width is 5.30 eV. The lowest zero that is sharp, or has little loss, is the plasmon at 11.22 eV.", "Up to 8 eV, the mean ε₂ of the transitions between bands has a local peak of 6.2 at 3.2 eV. For light polarised across c, the ε₂ of the transitions between bands is already over 1 at 0.3 eV, the lowest energy that is looked at, so no onset is given. A clear window, in which it stays under 1 just above the plasmon, is looked for only where the plasmon lies under 5 eV.", "At 633 nm, depending on the polarisation, it reflects 65% across c and 71% along c, a contrast of 6 points.", "Between 0.5 and 5 eV, a small sphere of it in water absorbs with its most prominent peak at 2.80 eV, where its cross-section for each volume is 58 μm² per μm³ and ε is −1.9 + 3.8i for the polarisation that absorbs most. By 5 eV that cross-section has risen further, to 79. The sphere's plasmon needs ε₁ near −3.5 and a small ε₂.", "From 3.32 eV to 4.46 eV, ε₁ is negative for one polarisation and positive for another, and that is the widest of several such stretches. But to count as hyperbolic it has to be larger in size than ε₂ in both, and no such range is 0.05 eV wide. Within that stretch it comes nearest at 3.84 eV, where ε is −1.3 + 5.1i across c and 0.83 + 6.2i along c."]}, "run_times": {"this_property": ["r²SCAN single point with independent-particle optics (10 atoms, 294 k-points, 147-point k-mesh for the optics, 163 bands, k·p interpolation between the k-points): 2.2 min on 4 vCPUs (Intel Xeon)."]}}